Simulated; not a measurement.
{"formula": "Tl3Er2YSe6", "space_group": "C2/m", "property": "Bader charges", "method": {"name": "r²SCAN+rVV10, with Bader's analysis of the density", "program": "our DFT code", "known_error": "In our tests on ten compounds of lanthanides with 4f in the core, our DFT code's charge on the lanthanide was 0.03 to 0.08 e higher than VASP's, and no other element's differed by more."}, "notes": ["A Bader charge is not an oxidation state: in a salt it's usually smaller, and in an alloy it also counts how the atoms share the space.", "Our own script averages the atoms' charges, and gives any maximum of the density on a bond between two like atoms of a non-metal or metalloid to those atoms.", "The values leave out spin–orbit coupling.", "The remaining notes are on the crystal's structure and ground state.", "Er is calculated as trivalent, with its 4f electrons held in the core, so their moment and levels are left out. Its PAW file is pslibrary's, regenerated with an added f projector that was set by agreement with VASP.", "The gap in r²SCAN+rVV10 is typically 20 to 30% too narrow, by our tests.", "With spin–orbit coupling a gap in r²SCAN+rVV10 is usually too narrow, so it needn't be nearer the real one than the gap without.", "The ground state's values with spin–orbit coupling are our DFT code's without it, plus the changes that VASP finds in r²SCAN, since our DFT code can't add it with our PAW files that hold 4f electrons in the core."], "caution": "The crystal's structure or ground state is in some doubt; see the notes after the results.", "values": {"mean_charges_e": {"Tl": 0.58, "Er": 1.89, "Y": 1.95, "Se": -1.24}, "mean_basin_volumes_Å3": {"Tl": 30.2, "Er": 15.7, "Y": 15.2, "Se": 33.4}}, "structure": {"cell": {"a": 7.115, "b": 12.325, "c": 8.054, "beta": 107.13}, "sites": [["Tl", "2a", 0, 0, 0], ["Tl", "4g", 0, 0.3342, 0], ["Er", "4h", 0, 0.1668, 0.5], ["Y", "2d", 0, 0.5, 0.5], ["Se", "4i", 0.2318, 0, 0.704], ["Se", "8j", 0.2365, 0.3318, 0.7048]], "relaxed_in": "r²SCAN+rVV10", "starting_structure": "a calculated one from the Alexandria database"}, "ground_state": {"method": "r²SCAN+rVV10", "program": "our DFT code", "energy_above_hull_meV_per_atom": 0, "magnetic_order_without_4f_moments": "none"}, "notes_on_the_results": {"notes": ["The remaining notes are on the crystal's structure and ground state.", "The ground state's band edges weren't searched for again with spin–orbit coupling, so its gap with that may be too wide."]}, "run_times": {"this_property": ["Our DFT code, r²SCAN+rVV10 single point with Bader charges (12 atoms, 108 k-points): 17 s on 16 vCPUs (Intel Xeon)."]}}